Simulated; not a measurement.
{"formula": "CaMn4Al8", "space_group": "I4/mmm", "property": "relaxed structure and formation energy", "method": {"name": "r²SCAN", "program": "dft", "known_error": "On magnetic metals in our tests, it missed measured formation enthalpies by 0.08 eV per atom and volumes by 2% on average."}, "notes": ["A learned potential took the relaxation's first steps, and DFT finished it. No distortion of lower symmetry was looked for, except any that an order of spins or orbitals brings, so the crystal may be unstable against one.", "The hull is built from a list of measured and predicted phases of these elements, in the same method. Most of those were relaxed by a learned potential and then loosely by DFT, which in a few left the potential's cell as it was.", "In our tests the cohesive energies of 22 transition metals missed by 0.4 eV per atom on average, and a compound carries its elements' errors in proportion.", "The states at the Fermi level are averaged over about 0.1 eV.", "A label such as Al1 counts that element's sites, in the structure's order.", "The formation energy is relative to fcc Ca, antiferromagnetic δ-Mn (lower in r²SCAN than its usual form) and fcc Al.", "Our list of phases has no other structure of this formula, so none was compared.", "r²SCAN can give a metal moments that are too large, or that the real one lacks, and can choose the wrong order."], "caution": "Some of these results are doubtful; see the notes after them.", "structure": {"cell": {"a": 8.929, "c": 5.205}, "sites": [["Ca", "2a", 0, 0, 0], ["Mn", "8f", 0.25, 0.25, 0.25], ["Al", "8i", 0.3432, 0, 0], ["Al", "8j", 0.2719, 0.5, 0]], "relaxed_in": "r²SCAN", "before_relaxation": {"source": "a calculated one from the Materials Project", "space_group": "I4/mmm", "cell": {"a": 8.77, "c": 5.183}, "sites": [["Ca", "2a", 0, 0, 0], ["Mn", "8f", 0.25, 0.25, 0.25], ["Al", "8i", 0.3334, 0, 0], ["Al", "8j", 0.2716, 0.5, 0]]}}, "values": {"formation_energy_eV_per_atom": -0.292, "energy_above_hull_meV_per_atom": 16, "cohesive_energy_eV_per_atom": 3.66, "band_gap_eV": 0.0, "states_at_fermi_level_per_eV_per_atom": 0.44, "unenhanced_sommerfeld_coefficient_mJ_per_K2_per_mol_of_atoms": 1.04, "density_g_per_cm3": 3.81, "volume_Å3_per_atom": 15.96, "magnetic_order": "antiferromagnetic", "kind_of_order_is_decided_in_this_method": true, "net_moment_μB_per_formula_unit": 0.0, "dimensions_of_bonding": 3, "is_polar": false, "nearest_neighbours_Å": {"Mn–Al": 2.59, "Ca–Al": 3.06}, "neighbours": {"Ca": "12 Al (4 at 3.06 and 8 at 3.30 Å) and 8 Mn at 3.41 Å", "Mn": "8 Al (4 at 2.59 and 4 at 2.71 Å), 2 Mn at 2.60 Å and 2 Ca at 3.41 Å [icosahedron]", "Al1": "4 Mn at 2.71 Å, 9 Al (5 at 2.80 and 4 at 3.27 Å) and 1 Ca at 3.06 Å", "Al2": "4 Mn at 2.59 Å, 6 Al (4 at 2.80 and 2 at 2.88 Å) and 2 Ca at 3.30 Å [distorted icosahedron]"}, "lowest_mixture_of_other_formulas": [{"formula": "Mn3Al5", "space_group": "I4/mmm", "share_of_atoms": 0.615, "formation_energy_eV_per_atom": -0.283, "structure_is_from": "Alexandria"}, {"formula": "CaAl2", "space_group": "Fd-3m", "share_of_atoms": 0.231, "formation_energy_eV_per_atom": -0.363, "structure_is_from": "the Materials Project"}, {"formula": "MnAl", "space_group": "P4/mmm", "share_of_atoms": 0.154, "formation_energy_eV_per_atom": -0.324, "structure_is_from": "the Materials Project"}], "energy_above_that_mixture_meV_per_atom": 16}, "notes_on_the_results": {"notes": ["The relaxed crystal is itself among the listed phases, one from the Materials Project, and the Materials Project or the COD lists a sample in its space group.", "A non-collinear magnetic order, of which none was calculated, is likely to be lower.", "In its magnetic order, a distortion strains the crystal by up to 0.3% and shifts atoms by up to 0.05 Å, which is averaged out in the structure that is given."]}, "run_times": {"relaxation_and_ground_state": ["r²SCAN single point, 3 runs (13 atoms): from 8 s (256 k-points, light settings) to 29 s (256 k-points, spin-polarised, light settings) on 4 vCPUs, summing to 54 s.", "r²SCAN single point, 14 runs (spin-polarised): from 7 s (26 atoms, 128 k-points, light settings) to 3.0 min (26 atoms, 324 k-points) on 16 vCPUs, summing to 8.1 min.", "r²SCAN relaxation, 2 runs (13 atoms, 180 k-points, spin-polarised): 83 s (5 steps) and 1.7 min (2 steps) on 4 vCPUs (Intel Xeon).", "r²SCAN relaxation, 3 runs (spin-polarised): from 45 s (26 atoms, 90 k-points, 5 steps) to 4.4 min (26 atoms, 120 k-points, 5 steps) on 16 vCPUs (AMD EPYC), summing to 6.2 min.", "r²SCAN single point with band energies (26 atoms, 324 k-points, bands at 164 k-points, spin-polarised): 5.7 min on 16 vCPUs (AMD EPYC).", "Together these used 5.6 vCPU-hours."]}}